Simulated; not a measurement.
{"formula": "EuO(NO3)", "space_group": "Aem2", "property": "magnetic ground state among collinear orders", "method": {"name": "r²SCAN+rVV10", "program": "dft", "known_error": "On compounds whose moments are Eu's in our tests, it told rightly whether a magnet has a net moment or is an antiferromagnet in 40 of 65, gave a net moment to 25 of the 51 antiferromagnets, and gave moments to all 6 that have no magnetic order. Its competing phases and elements may have used any of our builds. Put on one zero, their energies agreed within 0.13 meV per atom in nine of ten, but about one magnetic run in fifty ended in another state."}, "notes": ["The moments are spins alone, and a site's is that within a sphere whose radius is about 0.4 of its atom's shortest bond.", "A label such as O1 counts that element's sites, in the structure's order.", "r²SCAN puts Eu's filled 4f levels too high, which narrows the gap of a compound of divalent Eu or closes it, and its volume can be 5% too small. It also binds trivalent Eu too weakly, by about 0.6 eV for each Eu atom beyond its usual error, in our test against measurement.", "Beside the open 4f shell of trivalent Ce, Eu or Yb, the gap in r²SCAN+rVV10 usually opens at the 4f levels, and was 4 to 8 times too narrow in our tests on five oxides."], "caution": "Some of these results are doubtful; see the notes after them.", "structure": {"cell": {"a": 9.531, "b": 5.537, "c": 5.645}, "sites": [["Eu", "4c", 0.1247, 0.25, 0], ["N", "4c", 0.352, 0.25, 0.3714], ["O", "4a", 0, 0, 0.242], ["O", "4c", 0.4556, 0.25, 0.4894], ["O", "8d", 0.2914, 0.0551, 0.3008]], "relaxed_in": "r²SCAN+rVV10", "starting_structure": "a calculated one, made by putting other elements into a structure from the Materials Project or the Crystallography Open Database and relaxing it with the learned potential PET-OMat"}, "values": {"magnetic_order": "ferromagnetic", "kind_of_order_is_decided_in_this_method": false, "net_moment_μB_per_formula_unit": 6.0, "magnetisation_T": 0.94, "site_moments_μB": {"Eu": 5.96, "O1": -0.12}, "list_of_orders": [{"order": "parallel spins", "energy_meV_per_magnetic_atom": 0}, {"order": "spins opposed in none of the Eu–Eu pairs at 3.65 Å, none at 3.69 Å and all at 7.67 Å", "energy_meV_per_magnetic_atom": 0.0}, {"order": "spins opposed in half of the Eu–Eu pairs at 3.65 Å, half at 3.69 Å and half at 7.67 Å", "energy_meV_per_magnetic_atom": 4.1}, {"order": "spins opposed in 1/4 of the Eu–Eu pairs at 3.65 Å, 3/4 at 3.69 Å and 3/4 at 7.67 Å", "energy_meV_per_magnetic_atom": 4.6}, {"order": "spins opposed in all of the Eu–Eu pairs at 3.65 Å, none at 3.69 Å and none at 7.67 Å", "energy_meV_per_magnetic_atom": 5.2}]}, "ground_state": {"method": "r²SCAN+rVV10", "program": "dft", "energy_above_hull_meV_per_atom": 0}, "notes_on_the_results": {"notes": ["By their coarse meshes of k-points, the list's energies can be several meV off.", "Its Eu has a moment of about 6 μB, which marks it as trivalent, or nearly so. The real trivalent ion has no moment in its ground state, since its orbital moment, which is left out here, cancels its spin. r²SCAN+rVV10 also puts its one empty majority-spin 4f level at or just above the Fermi level, which closes any real gap or makes it far too narrow.", "The magnetic order is undecided, since the lowest states are too close to rank with confidence. One of them has opposed spins and no net moment, and the values are for another.", "This is the lowest state found from 15 collinear starts. The list's distances and energies, per Eu, are from rougher runs with fewer k-points, on the structure relaxed from parallel spins. With the full k-points, and relaxed only where that promised a gain, the best other state lies within 0.1 meV per Eu of it. The list leaves out further states, from +5.1 up."]}}